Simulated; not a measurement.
{"formula": "ScZn2Sn2", "space_group": "Cmcm", "property": "relaxed structure and formation energy", "method": {"name": "r²SCAN", "program": "dft", "known_error": "On alloys and other crystals with few anions or none in our tests, it missed measured formation enthalpies by 0.05 eV per atom and volumes by 1.5% on average. Its competing phases and elements may have used any of our builds. Put on one zero, their energies agreed within 0.13 meV per atom in nine of ten, but about one magnetic run in fifty ended in another state."}, "notes": ["A learned potential took the relaxation's first steps, and DFT finished it. No distortion of lower symmetry was looked for, except any that an order of spins or orbitals brings, so the crystal may be unstable against one.", "The values with spin–orbit coupling rest on a further run, with no atom moved. All the others leave it out.", "The hull is built from a list of measured and predicted phases of these elements, in the same method. Most of those were relaxed by a learned potential and then loosely by DFT, which in a few left the potential's cell as it was.", "In our tests the cohesive energies of 22 transition metals missed by 0.4 eV per atom on average, and a compound carries its elements' errors in proportion.", "The states at the Fermi level are averaged over about 0.1 eV.", "A label such as Zn1 counts that element's sites, in the structure's order.", "The formation energy is relative to hcp Sc (ferromagnetic in r²SCAN, unlike the real metal; the moments lower that metal by about 40 meV per Sc atom), hcp Zn and grey Sn.", "Our list of phases has no other structure of this formula, so none was compared.", "r²SCAN puts grey tin, the reference for Sn, about 0.1 eV per atom too far below white tin, the metal (against the real difference in Mehl et al., arXiv:2010.07168). So a metal's formation energy can be about 0.1 eV too high for each Sn atom, as our fit to measured intermetallics also finds, with a wide scatter. That changes its energy above the hull only where elemental Sn is a competing phase."], "structure": {"cell": {"a": 4.212, "b": 22.106, "c": 4.224}, "sites": [["Sc", "4c", 0, 0.1426, 0.25], ["Zn", "4c", 0, 0.5383, 0.25], ["Zn", "4c", 0, 0.9656, 0.25], ["Sn", "4c", 0, 0.379, 0.25], ["Sn", "4c", 0, 0.7499, 0.25]], "relaxed_in": "r²SCAN", "before_relaxation": {"source": "a calculated one from the Alexandria database", "space_group": "Cmcm", "cell": {"a": 4.253, "b": 22.252, "c": 4.257}, "sites": [["Sc", "4c", 0, 0.1421, 0.25], ["Zn", "4c", 0, 0.5391, 0.25], ["Zn", "4c", 0, 0.9648, 0.25], ["Sn", "4c", 0, 0.3767, 0.25], ["Sn", "4c", 0, 0.7493, 0.25]]}}, "values": {"formation_energy_eV_per_atom": -0.279, "energy_above_hull_meV_per_atom": 39, "cohesive_energy_eV_per_atom": 2.98, "band_gap_eV": 0.0, "states_at_fermi_level_per_eV_per_atom": 0.26, "unenhanced_sommerfeld_coefficient_mJ_per_K2_per_mol_of_atoms": 0.61, "density_g_per_cm3": 6.98, "volume_Å3_per_atom": 19.66, "magnetic_order": "none", "formation_energy_with_spin_orbit_eV_per_atom": -0.278, "band_gap_with_spin_orbit_eV": 0.0, "states_at_fermi_level_with_spin_orbit_per_eV_per_atom": 0.26, "dimensions_of_bonding": 3, "is_polar": false, "nearest_neighbours_Å": {"Zn–Zn": 2.6, "Zn–Sn": 2.79, "Sn–Sn": 2.98, "Sc–Sn": 3.02}, "neighbours": {"Sc": "8 Sn (4 at 3.02, 2 at 3.17 and 2 at 3.18 Å) and 4 Zn (2 at 3.12 and 2 at 3.19 Å) [cuboctahedron]", "Zn1": "8 Zn (2 at 2.65, 2 at 2.71 and 4 at 2.98 Å), 2 Sn at 2.79 Å and 2 Sc at 3.12 Å", "Zn2": "8 Zn (2 at 2.60, 2 at 2.65 and 4 at 2.98 Å), 2 Sn at 2.85 Å and 2 Sc at 3.19 Å [cuboctahedron]", "Sn1": "4 Zn (2 at 2.79 and 2 at 2.85 Å), 4 Sc at 3.02 Å and 4 Sn at 3.55 Å [1 more Zn at 3.52 Å]", "Sn2": "8 Sn (4 at 2.98 and 4 at 3.55 Å) and 4 Sc (2 at 3.17 and 2 at 3.18 Å) [distorted cuboctahedron]"}, "lowest_mixture_of_other_formulas": [{"formula": "ScZnSn", "space_group": "P6_3/mmc", "share_of_atoms": 0.52, "formation_energy_eV_per_atom": -0.508, "structure_is_by_analogy": true}, {"formula": "Sc2Zn17", "space_group": "R-3m", "share_of_atoms": 0.253, "formation_energy_eV_per_atom": -0.212, "structure_is_by_analogy": true}, {"formula": "Sn", "share_of_atoms": 0.227}], "energy_above_that_mixture_meV_per_atom": 39}, "notes_on_the_results": {"notes": ["No lower state came from starting with parallel or opposed spins."]}, "run_times": {"relaxation_and_ground_state": ["The learned potential PET-MAD, first guess at the structure, which DFT may not use (10 atoms): 13 s on 4 vCPUs (AMD EPYC).", "r²SCAN single point, 10 runs (10 atoms): from 12 s (60 k-points, spin-polarised) to 29 s (243 k-points, spin-polarised, light settings) on 4 vCPUs (AMD EPYC), summing to 3.1 min.", "r²SCAN single point, 4 runs (20 atoms, spin-polarised, light settings): from 9 s (100 k-points) to 23 s (144 k-points) on 16 vCPUs (AMD EPYC), summing to 61 s.", "r²SCAN relaxation, 2 runs (10 atoms, 4 steps): 8 s (243 k-points) and 12 s (480 k-points) on 16 vCPUs (AMD EPYC).", "r²SCAN single point with band energies (10 atoms, 240 k-points, bands at 254 k-points): 16 s on 16 vCPUs (AMD EPYC).", "r²SCAN single point with density of states (10 atoms, 100 k-points, 800-point k-mesh for the density of states): 13 s on 16 vCPUs (AMD EPYC).", "r²SCAN+SOC single point with density of states (10 atoms, 100 k-points, 800-point k-mesh for the density of states): 28 s on 16 vCPUs (AMD EPYC).", "Together these used 50 vCPU-minutes."]}}